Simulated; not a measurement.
{"material": "amorphous Al₆₅Si₃₅ oxynitride with 37% N", "nominal_atomic_percent": {"Al": 26.93, "N": 21.67, "O": 36.9, "Si": 14.5}, "how_its_cells_were_made": "The learned potential PET-MAD-S 1.6 cooled 6 melts of about 99 atoms (starting temperature 3700 to 4300 K) at 82 to 94 K/ps, with its pressure corrected to DFT's, to 45% of their starting temperature, and then to 300 K in a few ps. VASP, in r²SCAN+rVV10 without spin, then relaxed each glass's atoms and volume at 0 K. Springs kept the hot anions from pairing. So fast a quench leaves more disorder than a real glass has, and the composition may really crystallise or unmix.", "cell": "Number 5 of 6. One cell's values scatter about the glass's.", "atoms_in_the_cell": {"Al": 27, "N": 21, "O": 37, "Si": 14}, "structure": {"method": "A learned potential's quench, last relaxed in r²SCAN+rVV10 by our DFT code.", "cubic_cell_side_angstrom": 10.456, "positions_angstrom": {"Al": [[3.33, 0.31, 4.28], [8.5, 2.17, 7.59], [0.96, 1.73, 2.43], [7.75, 0.05, 9.09], [0.62, 3.76, 7.69], [10.16, 8.03, 1.99], [1.76, 2.86, 4.91], [5.15, 0.33, 7.01], [7.79, 7.02, 5.87], [10.09, 4.72, 4.78], [0.94, 6.84, 7.9], [1.84, 5.15, 2.9], [0.79, 7.77, 4.66], [5.14, 5.04, 2.95], [7.49, 4.32, 4.43], [2.34, 5.84, 5.88], [0.72, 0.96, 6.66], [8.6, 2.34, 2.91], [4.62, 2.98, 4.86], [7.66, 9.14, 0.85], [8.26, 9.97, 6.36], [3.57, 2.5, 1.76], [0.32, 1.35, 9.65], [6.35, 6.42, 0.15], [3.76, 8.16, 9.77], [2.96, 8.04, 2.53], [9.34, 4.97, 9.3]], "N": [[7.35, 2.48, 1.53], [8.52, 8.25, 6.95], [2.94, 4.05, 0.69], [3.55, 6.08, 2.39], [6.64, 0.11, 0.13], [7.78, 10.38, 4.65], [1.09, 5.81, 4.46], [4.97, 1.14, 5.14], [9.92, 1.13, 3.24], [8.45, 4.78, 0.49], [9.15, 6.62, 2.52], [9.13, 4.04, 3.28], [1.68, 7.64, 6.28], [9.77, 6.58, 8.64], [5.66, 4.88, 1.02], [4.86, 1.61, 8.39], [8.83, 9.28, 2.18], [0.77, 2.32, 0.71], [4.7, 1.59, 0.72], [6.94, 0.1, 7.5], [2.19, 8.06, 8.81]], "O": [[9.02, 1.29, 9.16], [1.56, 5.24, 7.35], [7.24, 2.49, 4.2], [4.48, 6.62, 10.21], [1.93, 1.13, 5.28], [7.17, 6.87, 9.21], [0.33, 7.82, 0.41], [0.36, 3.42, 5.83], [1.02, 2.06, 8.09], [3.75, 9.63, 6.8], [4.53, 3.35, 3.08], [6.77, 7.6, 1.48], [6.06, 0.5, 2.81], [1.56, 3.37, 3.24], [1.24, 7.94, 2.91], [2.71, 1.23, 2.76], [6.63, 3.43, 9.49], [0.65, 4.41, 9.49], [8.46, 8.95, 9.66], [2.81, 8.55, 0.8], [5.73, 4.38, 5.09], [10.1, 9.1, 4.58], [7.31, 7.72, 4.33], [6.97, 2.84, 7.03], [6.46, 6.32, 6.72], [8.57, 5.38, 5.43], [9.29, 3.75, 7.99], [6.8, 5.56, 3.22], [0.59, 5.03, 1.53], [4.49, 9.64, 9.43], [3.5, 9.15, 3.72], [3.15, 3.68, 5.46], [1.13, 9.94, 7.37], [9.42, 1.01, 6.56], [4.02, 6.18, 5.87], [4.92, 4.32, 7.64], [1.01, 10.29, 10.14]], "Si": [[5.79, 3.02, 8.14], [5.26, 5.37, 6.43], [1.42, 8.78, 10.24], [4.0, 5.36, 0.79], [6.52, 0.93, 4.32], [5.01, 0.66, 9.79], [9.16, 10.1, 3.65], [7.02, 3.79, 0.55], [8.48, 7.66, 8.54], [7.58, 7.07, 2.92], [6.22, 1.23, 1.38], [9.36, 5.07, 1.93], [2.34, 8.93, 7.2], [1.27, 3.87, 0.42]]}}, "density": {"method": "The volume that VASP's r²SCAN+rVV10 gave after the learned potential's quench.", "known_error": "It was 4% from the measured density (root mean square) in 45 oxide glasses and dense films.", "g_per_cm3": 2.92}, "thermal_conductivity": {"method": "Calculated by the harmonic theory of Allen and Feldman, in r²SCAN+rVV10 without spin, by our plane-wave PAW DFT code. That relaxed the cell's atoms again at its volume, to 0.003 eV/Å, and found its force constants by perturbation theory, at 500 eV and Γ. They were interpolated to 4×4×4 wavevectors, with the long-ranged forces of the Born charges. A mode's diffusivity sums its couplings to the others by the heat flux, and we gave that sum's delta function a Gaussian's standard deviation of 1.6 meV, which is four spacings of the lower half of the modes. The modes have Bose–Einstein statistics, and the structure is frozen at every temperature. Anharmonicity, the long free paths of sound waves, any electrons' heat and a film's interfaces are left out.", "known_error": "It usually reads low, and it failed its check on films. For about 55 bulk oxide glasses at room temperature, it gave a median 0.8 of the measured value, and 0.65 to 1.1 for eight in ten. About a quarter of those were measured as diffusivities, which we multiplied by our own heat capacities. For 19 oxide and nitride films the median was 0.8 too, but that range was 0.5 to 1.6, and it predicted the changes between one laboratory's films no better than assuming none. In–Zn and In–Ga–Zn oxides read 0.45 to 0.75, and no oxide of Hf or Zr could be checked. Other temperatures are nearly unchecked, and the cold values can be much lower still, as Si₃N₄'s was at 100 K.", "at_300_k_w_per_m_k": 1.28, "along_x_y_and_z_at_300_k_w_per_m_k": [1.23, 1.26, 1.34], "by_temperature_w_per_m_k": {"100 K": 0.503, "150 K": 0.787, "200 K": 1.0, "250 K": 1.16, "300 K": 1.28, "400 K": 1.43, "500 K": 1.52, "600 K": 1.58}}, "dielectric_response": {"method": "Perturbation theory in r²SCAN+rVV10 by our DFT code, on a shifted 2×2×2 mesh, with the ions' part from the harmonic modes at Γ. One soft mode can dominate that part in a cell.", "known_error": "These weren't themselves checked against measurements. In 356 oxide cells both constants were a median 2% above those of a method in VASP, whose static constant erred by about 25% against measured oxides. That one was 1.6 to 1.8 times too high for five of nine films with much La or Zr, and only 0.4 to 0.6 of the four highest measured constants, those of Nb₂O₅, SrTa₂O₆, LaLuO₃ and a bismuth borate.", "electronic_dielectric_constant": 3.15, "static_dielectric_constant": 8.45, "mean_born_charges_e": {"Al": 2.72, "N": -2.23, "O": -1.9, "Si": 3.13}}, "run_times": ["r²SCAN+rVV10 relaxation, perturbation theory with a field and Allen–Feldman sums in our DFT code (99 atoms): 325 s on 16 vCPUs (AMD EPYC)."]}